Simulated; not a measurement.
{"formula": "LaAgIn2", "space_group": "Cmcm", "property": "optical response and colour of a metal", "method": {"name": "r²SCAN", "program": "dft", "known_error": "In our tests on 21 metals, its reflectance near 633 nm missed the measured one by 4 percentage points in the median, but by 19 to 28 in copper, TiN and AuAl₂, and in an earlier test by 38 in VN."}, "notes": ["The spectrum is that of independent particles, without local fields or spin–orbit coupling. The free electrons' damping isn't calculated, but taken as 0.1 eV. The transitions between bands are smeared by 0.1 eV, and their lifetimes, which would smooth peaks and dips, are left out.", "A reflectance is a flat surface's at normal incidence, and the colour is that of its mirror reflection in daylight. They and ε are means over polarisations. The film is free-standing and has that mean ε, and the sunlight is AM1.5G. The sphere is far smaller than the wavelength, and a value for a range is a mean over photon energy. The dip is the lowest clear local minimum from 390 to 750 nm, and its place is only rough.", "r²SCAN puts the filled d bands of Ag too high, so any transitions from them begin too low, in a true metal by some tenths of an eV. r²SCAN misplaces the f levels of La, so the transitions from or to them are unreliable.", "The lowest plasmon is taken as the first energy at which ε₁ rises through zero with an ε₂ under 2, or under 5 if that zero is sharp. The strongest peak of energy loss can lie far higher. Over 8 eV ε₁ often grazes zero, so the plasmon can be many eV wide, and another zero could have counted. Its energy hasn't been tested against measurement."], "caution": "The crystal's structure or ground state is in some doubt; see the notes after the results.", "structure": {"cell": {"a": 4.298, "b": 20.859, "c": 4.673}, "sites": [["La", "4c", 0, 0.107, 0.25], ["Ag", "4c", 0, 0.334, 0.25], ["In", "4c", 0, 0.4639, 0.25], ["In", "4c", 0, 0.7458, 0.25]], "relaxed_in": "r²SCAN", "starting_structure": "a calculated one from the Alexandria database"}, "values": {"unscreened_plasma_energy_of_free_electrons_eV": 4.35, "least_unscreened_plasma_energy_over_polarisations_eV": 2.75, "polarisation_of_plasmon_and_onset": "along a", "lowest_plasmon_eV": 11.29, "interband_onset_eV": null, "reflectance_percent": {"450 nm": 49, "550 nm": 45, "633 nm": 53, "650 nm": 55}, "permittivity_at_633_nm": {"ε1": -2.6, "ε2": 14}, "dip_in_reflectance": {"wavelength_nm": 520, "reflectance_percent": 44}, "interband_ε2": {"0.5 eV": 36, "0.75 eV": 26, "1 eV": 23, "1.25 eV": 19, "1.5 eV": 21, "2 eV": 14, "3 eV": 13, "5 eV": 5.9}, "plasmonic_quality_−ε1/ε2_at_633_nm": 0.18, "colour_CIELAB": {"L*": 74, "a*": 6, "b*": -2, "C*": 7}, "sunlight_absorbed_by_an_opaque_piece_percent": 44, "daylight_through_a_10_nm_film_percent": 33, "width_of_hyperbolic_range_eV": 0.0, "absorption_of_a_small_sphere_in_water_um2_per_um3": {"400 to 700 nm": 18, "700 to 1350 nm": 6.4}, "mean_interband_ε2_from_800_to_2500_nm": 23}, "ground_state": {"method": "r²SCAN", "program": "dft", "energy_above_hull_meV_per_atom": 16, "magnetic_order": "none"}, "notes_on_the_results": {"notes": ["The free electrons' plasma energy is 4.35 eV (5.5 along a, 2.7 along b and 4.4 along c). The plasmon is given for light polarised along a, where the crystal conducts best. That polarisation's ε₁ first rises through zero at 2.27 eV, but with an ε₂ of 11 that is too damped to count as a plasmon. The lowest zero that is sharp, or has little loss, is the plasmon at 11.29 eV.", "For light polarised along a, the ε₂ of the transitions between bands is already over 1 at 0.3 eV, the lowest energy that is looked at, so no onset is given. A clear window, in which it stays under 1 just above the plasmon, is looked for only where the plasmon lies under 5 eV.", "At 633 nm, by axis, ε is −3.8 + 11i along a, 3.3 + 16i along b and −7.4 + 16i along c. Depending on the polarisation, it reflects 52% along a, 47% along b and 61% along c, a contrast of 13 points by the unrounded values.", "The absorption of a small sphere of it in water has no strong, clear peak between 0.5 and 5 eV, but rises to 88 μm² per μm³ by 5 eV. The sphere's plasmon needs ε₁ near −3.5 and a small ε₂.", "From 1.14 eV to 2.34 eV, ε₁ is negative for one polarisation and positive for another, and that is the widest of several such stretches. But to count as hyperbolic it has to be larger in size than ε₂ in both, and no such range is 0.05 eV wide. Within that stretch it comes nearest at 1.60 eV, where ε is −6.9 + 15i along a, 7.2 + 17i along b and −8.8 + 29i along c.", "The remaining notes are on the crystal's structure and ground state.", "Another structure of this formula, one from Alexandria in space group Cmcm too but with its atoms arranged differently, lies 10 meV per atom below the crystal."]}, "run_times": {"this_property": ["r²SCAN single point with independent-particle optics (8 atoms, 320 k-points, 160-point k-mesh for the optics, 140 bands, k·p interpolation between the k-points): 2.2 min on 4 vCPUs (Intel Xeon)."]}}